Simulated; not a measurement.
{"formula": "CsCdAsSe3", "space_group": "P2_1/c", "property": "point defect", "of": {"defect": "N on Se's site", "site": ["Se", "4e", 0.3387, 0.6533, 0.6341]}, "method": {"name": "DD-RSH-CAM supercell at one k-point, with the atoms held where r²SCAN+rVV10 left them after a search in PBEsol, and corrected for its size", "program": "VASP 6.6.1, with our DFT code for the band gap and the permittivities, and pydefect 0.10.1 for the correction", "known_error": "Four deep acceptors' levels were 0.4 to 1.2 eV deeper than measured."}, "notes": ["VASP then ran DD-RSH-CAM on four of the defect's structures and on the perfect cell, with the atoms held. Those are the states that were stable in r²SCAN or might become so, and the hybrid hasn't tested any other charge. The valence-band top is the perfect cell's highest level, moved by r²SCAN's step from its k-point to the true top, and the gap of 3.5 eV is DD-RSH-CAM's by our DFT code. DD-RSH-CAM's share of exact exchange falls from 100% at short range to 19% at long range, which is the inverse of the crystal's electronic permittivity, and is half way between at 0.4 Å.", "Only the nearest neighbours are listed, so longer bonds may be left out.", "The remaining notes are on the crystal's structure and ground state.", "The gap in r²SCAN+rVV10 is typically 20 to 30% too narrow, by our tests."], "caution": "Some of these results are doubtful; see the notes after them.", "values": {"host_band_gap_eV": 3.48, "stable_charges": [1, 0, -1], "transition_levels": [{"charges": "+1/0", "above_valence_band_eV": 0.76, "below_conduction_band_eV": 2.72}, {"charges": "0/-1", "above_valence_band_eV": 1.86, "below_conduction_band_eV": 1.62}]}, "structure": {"cell": {"a": 10.377, "b": 6.886, "c": 14.674, "beta": 132.18}, "sites": [["Cs", "4e", 0.1169, 0.207, 0.1818], ["Cd", "4e", 0.4818, 0.1714, 0.1425], ["As", "4e", 0.4027, 0.6441, 0.0321], ["Se", "4e", 0.2085, 0.1148, 0.4719], ["Se", "4e", 0.2535, 0.6848, 0.3446], ["Se", "4e", 0.3387, 0.6533, 0.6341]], "relaxed_in": "r²SCAN+rVV10", "starting_structure": "a measured one from the Crystallography Open Database"}, "ground_state": {"method": "r²SCAN+rVV10", "program": "our DFT code", "energy_above_hull_meV_per_atom": 0, "magnetic_order": "none"}, "notes_on_the_results": {"notes": ["Charges from +1 to −1 were calculated, in a supercell of 48 atoms whose images lie 12.5 Å apart. There, at one mean-value k-point, away from Γ, VASP relaxed twelve defect structures with PBEsol, and then, with r²SCAN+rVV10, the best at each charge that the defect held. A relaxation stops, often at its first step in the second functional, once it is predicted to gain under 4 meV more in the first or 8 meV in the second, and that gain is counted. One that runs out of steps may have up to 50 meV left. The size correction (after Kumagai and Oba) uses a static permittivity of 6.5 to 10.5 by axis. Of three sites it is on the one that is lowest at a charge of −1, by 0.29 and 0.39 eV in PBEsol. Its other charges were started only there, and on another site its levels may differ.", "As the Fermi level rises through the gap, the defect's charge goes from +1 to 0, then −1. (+1/0) lies 0.76 eV above the valence-band top and 2.72 eV below the conduction-band bottom. (0/−1) lies 1.86 eV above the valence-band top and 1.62 eV below the conduction-band bottom.", "Counting from the valence-band top, the study from r²SCAN+rVV10's energies, in HSE06's gap of 2.8 eV, has (+1/0) unsettled at 0.18 eV; (0/−1) at 1.44 eV. That puts (0/−1) 1.39 eV below HSE06's conduction-band bottom. That study's energy at a charge of 0 isn't plain r²SCAN's, whose self-interaction tends to spread a carrier. The trapped hole's energy is taken from its orbital, as calculated in the same structure without that carrier.", "At a charge of −1, it has 1 As at 1.77 Å and 2 Cd at 2.18 Å, where Se had 1 As at 2.44 Å and 2 Cd at 2.64 to 2.73 Å, and lies 1.0 Å off the site. At a charge of 0, with one unpaired electron and 62% of the atoms' spin on one N, it has 1 As at 1.76 Å and 2 Cd at 2.22 to 2.27 Å, where Se had 1 As at 2.44 Å and 2 Cd at 2.64 to 2.73 Å, and lies 0.7 Å off the site. At a charge of +1, it has 1 As at 1.72 Å and 2 Cd at 2.29 to 2.36 Å, where Se had 1 As at 2.44 Å and 2 Cd at 2.64 to 2.73 Å, and lies 0.8 Å off the site.", "At a charge of +1, DD-RSH-CAM leaves a force of 1.7 eV/Å, net of any in the perfect cell, on an atom, so that state might gain up to some tenths of an eV by relaxing. With self-interaction taken out, the study in r²SCAN traps a hole 1.44 eV from the valence-band top, at a charge of 0. Methods can differ by half an eV or more on such a carrier, even on one structure."]}, "run_times": {"this_property": ["Our DFT code, r²SCAN DFPT permittivity and Born charges with their ground state (24 atoms, 24 k-points, further k-points of its own for the field's response): 3.8 min on 16 vCPUs (Intel Xeon).", "Our DFT code, RPA@r²SCAN dielectric matrix at one q-point with its ground state (24 atoms, 2 k-points, 3,241 empty bands, 100 eV screening cutoff): 7.0 min on 16 vCPUs (Intel Xeon).", "Our DFT code, DD-RSH-CAM single point (24 atoms, 18 k-points): 7.8 min on 32 vCPUs (Intel Xeon).", "Our DFT code, DD-RSH-CAM's screened stand-in single point with band energies (24 atoms, 18 k-points, bands at 3 k-points): 16 min on 32 vCPUs (Intel Xeon).", "Our DFT code, r²SCAN single point (24 atoms, 18 k-points): 27 s on 4 vCPUs (AMD EPYC).", "Our DFT code, r²SCAN single point (24 atoms, 54 k-points): 19 s on 16 vCPUs (AMD EPYC).", "Our DFT code, r²SCAN single point with band energies, 4 runs (24 atoms): from 15 s (45 k-points, bands at 4 k-points) to 35 s (18 k-points, bands at 58 k-points) on 16 vCPUs, summing to 1.7 min.", "Our DFT code, HSE06 single point with band energies (24 atoms, 18 k-points, bands at 3 k-points): 6.3 min on 32 vCPUs (Intel Xeon).", "Our DFT code, r²SCAN DFPT Γ-point phonons, permittivity and Born charges with their ground state (24 atoms, 24 k-points, further k-points of its own for the field's response): 8.0 min on 16 vCPUs (Intel Xeon).", "pydefect, finite-size charge corrections, 17 runs: 2 to 3 s each on 4 vCPUs (AMD EPYC), summing to 38 s.", "Its runs, timed or not, include those on the perfect crystal, and the semilocal search for the defect's structures."]}}